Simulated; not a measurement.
{"formula": "TiNbC2", "space_group": "R-3m", "property": "surface energy and work function", "of": {"face": "(1 0 -1 1)", "terminations": ["C, with Nb at 0.66 Å beneath it as cut", "Ti, with C at 0.67 Å beneath it as cut"]}, "method": {"name": "r²SCAN on a slab", "program": "dft", "known_error": "In our r²SCAN tests, work functions were 0.2 eV too low on average and up to 0.7 (37 faces of 16 crystals), and five elements' mean surface energies within 21% of measurement; compounds' are untested."}, "notes": ["The surface stress is rough: in our test on one face of a metal, it went from 0.8 to 1.9 N/m with the mesh and the thickness.", "The slab's two sides differ, so its energy and stress are their means, and any pair of numbers is in the order of the terminations.", "The slab is bare and stoichiometric. A learned potential (PET-OMat) chose its cut and starting positions, from which r²SCAN relaxed it, with its middle held. A reconstruction may have been missed, and no other thickness was tried."], "caution": "The crystal's structure or ground state is in some doubt; see the notes after the results.", "values": {"mean_surface_energy_J_per_m2": 3.39, "work_function_eV": [5.23, 3.11], "mean_tensile_surface_stress_averaged_over_directions_N_per_m": 0.5, "outer_atoms_move_out_from_slab_middle_A": [{"C": -0.17}, {"Ti": -0.22}]}, "structure": {"cell": {"a": 3.12, "c": 15.244}, "sites": [["Ti", "3a", 0, 0, 0], ["Nb", "3b", 0, 0, 0.5], ["C", "6c", 0, 0, 0.2518]], "relaxed_in": "r²SCAN", "starting_structure": "a calculated one from the Materials Project", "slab": {"atoms": 24, "thickness_A": 16.0, "surface_cell": {"a": 3.12, "b": 5.39, "gamma": 106.8}}}, "ground_state": {"method": "r²SCAN", "program": "dft", "energy_above_hull_meV_per_atom": 7, "magnetic_order": "none"}, "notes_on_the_results": {"notes": ["The cut breaks 18.6 Ti–C (2.19 Å), 18.6 Ti–Nb (3.11 Å), 12.4 Nb–C (2.22 Å), 12.4 Nb–Nb (3.12 Å) and 12.4 Ti–Ti (3.12 Å) bonds per nm², for the two new faces together.", "Another cut of this face gives 2.98 J/m².", "Another cut of this face gives 3.07 J/m².", "The remaining notes are on the crystal's structure and ground state.", "The crystal lies 7 meV per atom above another structure of this formula, one from our own calculations in space group I4_1/amd."]}, "run_times": {"this_property": ["The learned potential PET-OMat, first guess at the structure, which DFT may not use (4 atoms): 8 s on 4 vCPUs (Intel Xeon).", "The learned potential PET-OMat, screening and relaxations of candidate slabs, 3 runs (at most 112 atoms): from 18 s (1 face) to 67 s (12 faces) on 16 vCPUs (AMD EPYC), summing to 2.2 min.", "r²SCAN relaxation in a fixed cell (28 atoms, 72 k-points, cell with vacuum, 6 steps): 23 s on 16 vCPUs (AMD EPYC).", "r²SCAN single point, 2 runs: 65 s (4 atoms, 4,860 k-points) and 1.7 min (28 atoms, 162 k-points, cell with vacuum) on 4 vCPUs (Intel Xeon).", "r²SCAN relaxation in a fixed cell, 4 runs (cell with vacuum): from 22 s (24 atoms, 84 k-points, 5 steps) to 76 s (48 atoms, 42 k-points, 7 steps) on 16 vCPUs (AMD EPYC), summing to 3.3 min.", "r²SCAN single point, 6 runs: from 20 s (8 atoms, 2,340 k-points) to 82 s (48 atoms, 99 k-points, cell with vacuum) on 16 vCPUs (AMD EPYC), summing to 4.3 min.", "r²SCAN single point (4 atoms, 4,950 k-points): 44 s on 4 vCPUs (AMD EPYC).", "Together these used 3.0 vCPU-hours.", "These runs were for 5 cuts of its faces together."]}}